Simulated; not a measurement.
{"formula": "BaRh6Si4", "space_group": "P-6m2", "property": "orbital make-up of the electronic states", "method": {"name": "r²SCAN, with Löwdin's projections of the states", "program": "our DFT code", "known_error": "In our tests on 61 crystals, our DFT code and VASP agreed within 0.05 eV on a centre and 1 point on a share nine times in ten, but another choice of orbitals often changes a share by 10 to 60% of itself, and typically moves a centre by 0.1 eV, or by 0.3 for an early metal's d and 0.7 for a metal's p."}, "notes": ["Our DFT code projects the states on free atoms' orbitals, made orthogonal by Löwdin's method, and our own script averages over energy, so counts and shares are approximate.", "A shell's centre is the mean energy of the middle 80% of its filled states, over all its element's atoms, and its marks are the means around their 10% and 90% points. Its count includes its share of the bonds, so a formally empty shell has one too.", "Energies are from the Fermi level, and states are counted down to −12 eV, or −17 for Ba 5p and Si 3p. A shell may have gaps between its marks, so its centre is a mean and needn't be a level. Weight in a distant band can pull a mark far out, and the centre too.", "Densities of states are of both spins, and are converged to about 5%, except beside narrow peaks and in dips. Those at the Fermi level are averaged over about 0.1 eV, so beside a steep edge they take in its tail.", "The rest of the states lies in shells that aren't named, such as most elements' outer s, or in no orbital, as between the atoms. Most metals' empty p shells aren't projected on, so their neighbours' counts and shares take in part of that weight.", "The empty d shell of Ba is projected on for the shares, and not for the counts.", "The d shell of Ba is wide enough to take in part of the neighbours' states, so its weight at the Fermi level can be too high.", "These states are calculated without spin–orbit coupling, which would split Ba 5p."], "structure": {"cell": {"a": 7.102, "c": 3.801}, "sites": [["Ba", "1a", 0, 0, 0], ["Rh", "3j", 0.5333, 0.4667, 0], ["Rh", "3k", 0.203, 0.797, 0.5], ["Si", "1c", "1/3", "2/3", 0], ["Si", "3k", 0.7924, 0.2076, 0.5]], "relaxed_in": "r²SCAN", "starting_structure": "a calculated one from the Open Quantum Materials Database"}, "values": {"filled_shells": {"Ba 5p": {"electrons_per_atom": 5.9, "centre_eV": -12.74, "lower_mark_eV": -13.3, "upper_mark_eV": -9.2}, "Rh 4d": {"electrons_per_atom": 8.4, "centre_eV": -2.78, "lower_mark_eV": -5.3, "upper_mark_eV": -1.0}, "Si 3p": {"electrons_per_atom": 2.7, "centre_eV": -4.18, "lower_mark_eV": -7.5, "upper_mark_eV": -1.4}}, "states_at_the_fermi_level_per_eV_per_atom": 0.32, "mean_states_per_eV_per_atom_in_ranges_from_the_fermi_level": {"−1.5 to 0 eV": 0.85, "−0.3 to 0 eV": 0.32, "0 to 0.3 eV": 0.32, "0 to 1.5 eV": 0.35}, "shares_at_the_fermi_level_percent": {"Rh 4d": 63, "Si 3p": 16, "Ba 5d": 8, "the rest": 12}, "states_at_the_fermi_level_per_eV_per_atom_of_its_element": {"Ba 5d": 0.29, "Rh 4d": 0.37, "Si 3p": 0.14}}, "ground_state": {"method": "r²SCAN", "program": "our DFT code", "energy_above_hull_meV_per_atom": 35, "magnetic_order": "none"}, "notes_on_the_results": {"notes": ["Within 1.5 eV of the Fermi level the density of states, per eV and atom and averaged over about 0.1 eV, is highest (1.89) at −1.45 eV. It stays above half of that from −2.53 to −0.93 eV, which reaches beyond those 1.5 eV. Within 1.5 eV of the Fermi level it is lowest (0.26) at +0.45 eV."]}, "run_times": {"this_property": ["Our DFT code, r²SCAN single point with density of states, 2 runs (11 atoms, 324 k-points, 2,057-point k-mesh for the density of states): 21 to 25 s each on 16 vCPUs (AMD EPYC).", "Of these, the runs added for the analysis of the shells (methods run: r²SCAN) used 6.7 vCPU-minutes.", "Of these, the runs added for the analysis of the Fermi level (methods run: r²SCAN) used 5.6 vCPU-minutes.", "A calculation may also rest on runs that weren't added for it."]}}